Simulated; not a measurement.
{"material": "P-6m2 WN(0001) on P6/mmm YCu₅(0001)", "family": "joints between two conductors", "design": {"substrate": "YCu5", "film": "WN", "fit": 1}, "method": "One abrupt interface between two stoichiometric slabs in vacuum, at 0 K, with the film strained to the substrate. Indices are on the axes of each space group's standard setting. Each crystal was relaxed beforehand in r²SCAN+rVV10 in VASP. The learned potential PET-MAD ranked its faces and endings, and with D3 chose the arrangement, and but for magnetic metals and some other magnets set the film's thinning and inner displacements and each slab's far face, which DFT holds as they are. r²SCAN+rVV10 in our DFT code (PAW, 480 eV, dipole correction) relaxed up to 6 Å on each side of the interface, and the same atoms of each slab alone, for up to three pairs of endings. The values are those of the pair with the highest work of separation less the cost of its two cuts, which is the potential's less what the bare slabs gain in DFT.", "check_against_measurements": {"summary": "The works were compared with published values for 30 pairs. The 6 pairs of solid elements, whose values rest on estimated surface energies, were 0.27 J/m² off (root mean square), but the 24 of a metal on a carbide, nitride or boride, mostly measured as liquid drops and then raised by 28% (the median by which the solid metals' calculated surface energies exceed their liquids' measured surface tensions), were 1.3 J/m² too high on average, and their differences hardly beat predicting none (1.15 against 1.26 J/m²). The work functions of 41 faces, nearly all of elements, were 0.31 eV off, and 0.11 eV too low on average. Works between other compounds, and the distance, are unchecked. About a fifth of the library was added after this comparison: most of its magnets, ordered alloys and semimetals, every crystal of over 24 atoms, and those with Pr, Nd or a noble gas.", "properties": {"work of separation": {"bar": "missed, with an error in a change of 1.18 J/m², against a bar of 0.45 and 1.44 for predicting no change", "least_change_taken_as_resolved": "1.45 J/m²"}, "contact potential": {"bar": "missed, with an error in a change of 0.41 eV, against a bar of 0.30 and 0.82 for predicting no change", "least_change_taken_as_resolved": "0.45 eV"}}}, "warnings": ["Nothing tests how far the two crystals would react in time, or whether this interface could be grown. Other faces, endings or oxygen contents can give very different values."], "substrate": {"formula": "YCu5", "space_group": "P6/mmm", "lattice_lengths_A": [4.995, 4.995, 4.01], "face": "(0001)", "cells_in_the_ending": 1, "outer_planes_before_relaxing": "Cu₃, YCu₂ at 2.0 Å", "on_the_relaxed_bare_face": "each element's outermost atom lies at a depth of 0.0 Å for Cu and 1.8 Å for Y", "bare_work_function_eV": 4.62}, "film": {"formula": "WN", "space_group": "P-6m2", "lattice_lengths_A": [2.845, 2.845, 2.888], "face": "(0001)", "cells_in_the_ending": 1, "outer_planes_before_relaxing": "W, N at 1.4 Å, W at 2.9 Å", "on_the_relaxed_bare_face": "each element's outermost atom lies at a depth of 0.0 Å for W and 1.4 Å for N", "note": "The lattice lengths are the unstrained crystal's, and the bare levels the strained film's.", "bare_work_function_eV": 5.24}, "fit": "3 cells of WN(0001) on 1 of YCu₅(0001), with [1-100] along [11-20], in 21.6 Å² and 42 atoms; the film is strained by +1.4% and +1.4% in the plane and −0.9% along its normal", "values": {"work_of_separation_J_per_m2": 4.97, "shortest_distance_across_A": 2.58, "contact_potential_eV": 0.62}, "standard_errors": {"work_of_separation_J_per_m2": 0.01, "contact_potential_eV": 0.25, "shortest_distance_across_A": 0.05}, "definitions": {"work_of_separation_J_per_m2": "The energy to part the interface into two relaxed slabs, with the film still strained.", "shortest_distance_across_A": "The shortest distance between an atom of the substrate and one of the film.", "contact_potential_eV": "The film's work function less the substrate's, on the bare faces that join.", "standard_errors": "Rough allowances for tied endings, a field in a slab, charge in r²SCAN's bands or a semimetal's gap on the k-mesh. They aren't statistical, and leave out the method's own error."}, "search": ["the learned potential PET-MAD, with D3's dispersion, relaxed 32 placings of 4 pairs of endings, and has a work of separation of 4.84 J/m² for this one", "YCu₅ ends, before relaxing and in one cell of its face, in Cu₃, YCu₂ at 2.0 Å", "WN ends, before relaxing and in one cell of its face, in W, N at 1.4 Å, W at 2.9 Å"], "other_endings": ["in the same DFT with YCu₅ ending in YCu₂, Cu₃ at 2.0 Å, which ranks 0.02 J/m² behind: contact potential +1.11 eV and work of separation 4.94 J/m², with a bare work function of 4.12 eV for YCu₅ and W–Cu nearest across (its joined cell's furthest atom, of Y, moved 0.33 Å)", "in the same DFT with YCu₅ ending in YCu₂, Cu₃ at 2.0 Å and WN ending in N, W at 1.4 Å, N at 2.9 Å, which ranks 1.06 J/m² behind: contact potential +2.92 eV and work of separation 3.91 J/m², with a bare work function of 4.12 eV for YCu₅, a bare work function of 7.04 eV for WN and N–Cu nearest across (its joined cell's furthest atom, of N, moved 0.20 Å)", "another pair of endings ties with the first, in this ranking or in the potential's alone, so its values could have come first"], "bonding": "shortest distance across 2.58 Å (W–Cu, the film's atom first); contacts within 1.17 times their covalent radii and 0.7 Å of both atoms' shortest: W–Cu 55.5 per nm² at 2.58–3.12 Å, W–Y 4.6 per nm² at 3.54 Å", "structure": {"cell_A": [[4.995, 0.0, 0.0], [-2.497, 4.326, 0.0], [0.0, 0.0, 35.84]], "symbols": "Y Cu Cu Cu Cu Cu Y Cu Cu Cu Cu Cu Y Cu Cu Cu Cu Cu N W N W N W N W N W N W N W N W N W N W N W N W", "substrate_atoms": 18, "positions_from_the_learned_potential_A": [[4.99, 0.0, 7.28], [0.0, 2.89, 7.05], [2.5, 1.44, 7.05], [-1.25, 2.16, 9.07], [2.5, 0.0, 9.07], [1.25, 2.16, 9.07], [-0.0, 0.0, 11.12], [-0.0, 2.88, 11.07], [2.5, 1.44, 11.07], [-1.25, 2.16, 13.05], [0.0, 4.32, 13.05], [1.25, 2.16, 13.05], [0.0, 0.0, 15.39], [0.0, 2.88, 15.01], [2.5, 1.44, 15.01], [-1.24, 2.16, 17.04], [-0.0, 4.32, 17.04], [1.25, 2.17, 17.04], [1.65, 0.01, 28.79], [2.49, 1.45, 27.68], [1.65, 0.0, 26.13], [2.49, 1.45, 24.78], [1.66, 0.0, 23.38], [2.49, 1.44, 21.94], [1.65, 0.0, 20.59], [2.5, 1.44, 19.18], [4.15, 1.45, 28.79], [-0.01, 2.89, 27.68], [4.15, 1.44, 26.13], [-0.01, 2.89, 24.78], [4.15, 1.45, 23.38], [-0.0, 2.88, 21.94], [4.17, 1.43, 20.59], [-0.0, 2.88, 19.18], [1.65, 2.89, 28.79], [4.98, 0.0, 27.68], [1.65, 2.89, 26.13], [4.98, 0.0, 24.78], [1.66, 2.88, 23.38], [2.5, 4.33, 21.9], [1.67, 2.9, 20.59], [2.49, 4.32, 18.91]], "relaxed_positions_A": [[4.99, 0.0, 7.28], [0.0, 2.89, 7.05], [2.5, 1.44, 7.05], [-1.25, 2.16, 9.07], [2.5, 0.0, 9.07], [1.25, 2.16, 9.07], [-0.0, 0.0, 11.12], [0.0, 2.88, 11.07], [2.5, 1.44, 11.07], [-1.25, 2.16, 13.06], [-0.0, 4.33, 13.06], [1.25, 2.16, 13.06], [0.0, 0.0, 15.36], [0.0, 2.88, 15.02], [2.5, 1.44, 15.02], [-1.25, 2.16, 17.05], [-0.0, 4.32, 17.05], [1.25, 2.17, 17.06], [1.66, 0.01, 28.81], [2.49, 1.45, 27.7], [1.66, 0.01, 26.15], [2.49, 1.45, 24.8], [1.67, 0.01, 23.39], [2.5, 1.45, 21.96], [1.63, -0.0, 20.57], [2.5, 1.43, 19.19], [4.16, 1.45, 28.81], [-0.0, 2.89, 27.7], [4.16, 1.45, 26.15], [-0.01, 2.89, 24.8], [4.16, 1.45, 23.39], [0.0, 2.89, 21.96], [4.18, 1.41, 20.57], [-0.01, 2.88, 19.19], [1.66, 2.89, 28.81], [4.99, 0.01, 27.7], [1.66, 2.89, 26.15], [4.99, 0.01, 24.8], [1.66, 2.89, 23.39], [2.49, 4.32, 21.93], [1.68, 2.91, 20.57], [2.5, 4.33, 18.91]], "largest_force_eV_per_A": 0.047}, "run_times": ["structure search with the learned potential PET-MAD and D3 (42 atoms): 91 s on 16 vCPUs (AMD EPYC).", "r²SCAN+rVV10 relaxation of a slab in our DFT code, 7 runs (18 to 42 atoms): 31 to 85 s each on 16 vCPUs (AMD EPYC, Intel Xeon).", "r²SCAN+rVV10 single point of a slab in our DFT code, 7 runs (18 to 42 atoms): 22 to 122 s each on 16 vCPUs (AMD EPYC, Intel Xeon)."]}